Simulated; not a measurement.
{"formula": "Pt2RhSi", "space_group": "Fmmm", "property": "plasma frequency and Fermi velocity", "method": {"name": "r²SCAN", "program": "The DFT code and BoltzTraP2 26.3.1", "known_error": "In our tests on 28 metals, its plasma frequencies missed the measured ones by 13% in the median and were mostly too high, most of all in the magnets Fe and FeSn, at 1.7 and 2.6 times the measured."}, "notes": ["BoltzTraP2 interpolated the bands from 280 irreducible k-points. The sums over the Fermi surface are at 300 K, without spin–orbit coupling. The plasma frequency is Drude's, unscreened. All electrons are taken to have one mean free path λ, which isn't calculated. Correlations that make electrons heavier are left out."], "structure": {"cell": {"a": 7.578, "b": 7.693, "c": 7.791}, "sites": [["Pt", "8f", 0.25, 0.25, 0.25], ["Pt", "8h", 0, 0.1841, 0], ["Rh", "8g", 0.3188, 0, 0], ["Si", "8i", 0, 0, 0.2523]], "relaxed_in": "r²SCAN", "starting_structure": "a calculated one from the Open Quantum Materials Database"}, "values": {"plasma_frequency_eV": 3.32, "rms_fermi_velocity_1e5_m_per_s": 2.82, "resistivity_times_mean_free_path_1e-16_ohm_m2": 13.6, "lowest_plasma_frequency_eV": 2.99, "highest_plasma_frequency_eV": 3.51, "resistivity_times_mean_free_path_along_best_axis_1e-16_ohm_m2": 12.0, "resistivity_times_mean_free_path_along_worst_axis_1e-16_ohm_m2": 17.9}, "ground_state": {"method": "r²SCAN", "program": "dft", "energy_above_hull_meV_per_atom": 101, "magnetic_order": "none"}, "notes_on_the_results": {"notes": ["The plasma frequency is 3.51 eV along b, 3.45 along a and 2.99 along c, with a root mean square of 3.32. On their own k-mesh, these sums have 0.75 states per eV and atom at the Fermi level.", "The resistivity times λ is 12.0 × 10⁻¹⁶ Ω m² along b, 12.4 along a and 17.9 along c, with a harmonic mean of 13.6."]}, "run_times": {"this_property": ["r²SCAN single point with band energies (8 atoms, 384 k-points, bands at 125 k-points): 15 s on 4 vCPUs (Intel Xeon).", "r²SCAN single point with band energies, 2 runs (8 atoms, 384 k-points): 5 s (bands at 280 k-points) and 6 s (bands at 320 k-points) on 16 vCPUs (AMD EPYC).", "BoltzTraP2, band interpolation and Boltzmann transport, 2 runs (8 atoms, 4 bands): 2 s (125 irreducible k-points) and 2 s (280 irreducible k-points) on 4 vCPUs (AMD EPYC).", "Together these used 4.2 vCPU-minutes."]}}